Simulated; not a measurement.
{"formula": "Cd4TeSeS2", "space_group": "I-42m", "property": "shifts of the vibrations at Γ with pressure", "method": {"name": "harmonic modes at Γ, from force constants by displacements in r²SCAN+rVV10, in cells with 2% less and more volume, with the shape and atoms relaxed", "program": "The DFT code, with our own scripts for the modes and their slopes", "known_error": "In our tests on 14 insulators without moments, half of 62 measured slopes, all under 10 cm⁻¹ per GPa, were met within 0.4, and nine in ten within 1.1."}, "notes": ["A Grüneisen parameter is −d ln ν/d ln V, and a slope is that times the frequency over the bulk modulus, both at zero pressure and 0 K.", "Under 50 cm⁻¹ neither a Grüneisen parameter nor a slope counts as a value, since a small error in the forces can change them much.", "In our tests, two codes' Grüneisen parameters differed by up to 0.15 for lines above 170 cm⁻¹, and mostly by up to 0.4 for those from 90 to 150, and none under 90 was compared. For a line near 90 cm⁻¹ that pressure softens fast, they were −5.9 and −4.4.", "Polar modes are taken at their transverse frequencies.", "The values leave out spin–orbit coupling.", "The remaining notes are on the crystal's structure and ground state.", "Without spin–orbit coupling, a narrow gap in r²SCAN+rVV10 of a compound of Sb, Te, Hg or Tl can be too wide as well as too narrow.", "With spin–orbit coupling a gap in r²SCAN+rVV10 is usually too narrow, so it needn't be nearer the real one than the gap without."], "structure": {"cell": {"a": 6.09, "c": 12.104}, "sites": [["Cd", "8i", 0.2392, 0.2392, 0.3644], ["Te", "2a", 0, 0, 0], ["Se", "2b", 0, 0, 0.5], ["S", "4d", 0, 0.5, 0.25]], "relaxed_in": "r²SCAN+rVV10", "starting_structure": "a calculated one from the Alexandria database"}, "values": {"highest_mode_slope_cm-1_per_GPa": 8.2, "highest_mode_gruneisen_parameter": 1.65, "least_gruneisen_parameter_of_modes_from_50_cm-1": -1.3, "modes": [{"frequency_cm-1": 43, "symmetry": "E", "allowed_in": "Raman and infrared", "gruneisen_parameter": null, "slope_cm-1_per_GPa": null, "kinetic_energy_and_motion": "Cd 77%"}, {"frequency_cm-1": 52, "symmetry": "E", "allowed_in": "Raman and infrared", "gruneisen_parameter": -1.3, "slope_cm-1_per_GPa": -1.3, "kinetic_energy_and_motion": "Cd 78%"}, {"frequency_cm-1": 60, "symmetry": "B2", "allowed_in": "Raman and infrared", "gruneisen_parameter": -1.2, "slope_cm-1_per_GPa": -1.3, "kinetic_energy_and_motion": "Cd 66%, Te 21%"}, {"frequency_cm-1": 65, "symmetry": "B1", "allowed_in": "Raman", "gruneisen_parameter": -0.7, "slope_cm-1_per_GPa": -0.9, "kinetic_energy_and_motion": "Cd 89%"}, {"frequency_cm-1": 128, "symmetry": "A1", "allowed_in": "Raman", "gruneisen_parameter": 1.1, "slope_cm-1_per_GPa": 2.5, "kinetic_energy_and_motion": "Cd 100%"}, {"frequency_cm-1": 131, "symmetry": "A2", "allowed_in": "neither Raman nor infrared", "gruneisen_parameter": 1.5, "slope_cm-1_per_GPa": 3.5, "kinetic_energy_and_motion": "Cd 100%"}, {"frequency_cm-1": 141, "symmetry": "A1", "allowed_in": "Raman", "gruneisen_parameter": 1.2, "slope_cm-1_per_GPa": 3.0, "kinetic_energy_and_motion": "Cd 100%"}, {"frequency_cm-1": 153, "symmetry": "E", "allowed_in": "Raman and infrared", "gruneisen_parameter": 1.5, "slope_cm-1_per_GPa": 4.3, "kinetic_energy_and_motion": "Te 61%, Cd 38%"}, {"frequency_cm-1": 153, "symmetry": "B2", "allowed_in": "Raman and infrared", "gruneisen_parameter": 1.6, "slope_cm-1_per_GPa": 4.5, "kinetic_energy_and_motion": "Te 57%, Cd 39%"}, {"frequency_cm-1": 178, "symmetry": "E", "allowed_in": "Raman and infrared", "gruneisen_parameter": 1.62, "slope_cm-1_per_GPa": 5.2, "kinetic_energy_and_motion": "Se 72%, Cd 23%; stretches Cd–Se"}, {"frequency_cm-1": 185, "symmetry": "B2", "allowed_in": "Raman and infrared", "gruneisen_parameter": 2.0, "slope_cm-1_per_GPa": 6.8, "kinetic_energy_and_motion": "Se 70%, Cd 27%; stretches Cd–Se"}, {"frequency_cm-1": 243, "symmetry": "B2", "allowed_in": "Raman and infrared", "gruneisen_parameter": 1.4, "slope_cm-1_per_GPa": 6.2, "kinetic_energy_and_motion": "S 91%; stretches Cd–S"}, {"frequency_cm-1": 246, "symmetry": "E", "allowed_in": "Raman and infrared", "gruneisen_parameter": 2.03, "slope_cm-1_per_GPa": 9.1, "kinetic_energy_and_motion": "S 83%, Cd 15%; stretches Cd–S"}, {"frequency_cm-1": 261, "symmetry": "B1", "allowed_in": "Raman", "gruneisen_parameter": 1.66, "slope_cm-1_per_GPa": 7.9, "kinetic_energy_and_motion": "S 89%; stretches Cd–S"}, {"frequency_cm-1": 271, "symmetry": "E", "allowed_in": "Raman and infrared", "gruneisen_parameter": 1.65, "slope_cm-1_per_GPa": 8.2, "kinetic_energy_and_motion": "S 95%; stretches Cd–S"}], "bulk_modulus_GPa": 55, "percent_change_of_axes_for_1_percent_of_volume": {"a": 0.32, "c": 0.36}}, "ground_state": {"method": "r²SCAN+rVV10", "program": "dft", "energy_above_hull_meV_per_atom": 24, "magnetic_order": "none"}, "notes_on_the_results": {"notes": ["A separate calculation of its harmonic spectrum, by frozen waves, found no imaginary mode at its own wavevectors."]}, "run_times": {"this_property": ["r²SCAN+rVV10 relaxation in a fixed cell, 5 runs (8 atoms, 200 k-points): from 7 s (1 step) to 14 s (3 steps) on 16 vCPUs (AMD EPYC), summing to 49 s.", "r²SCAN+rVV10 finite-difference Γ-point phonons with their ground state, 4 runs (8 atoms): from 77 s (5×5×5 k-mesh) to 2.7 min (392 k-points) on 16 vCPUs (AMD EPYC), summing to 8.8 min.", "Together these used 2.6 vCPU-hours."]}}